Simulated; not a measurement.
{"formula": "Ta2NiGe", "space_group": "P2_1/m", "property": "relaxed structure and formation energy", "method": {"name": "r²SCAN", "program": "dft", "known_error": "On alloys and other crystals with few anions or none in our tests, it missed measured formation enthalpies by 0.05 eV per atom and volumes by 1.5% on average. Its competing phases and elements may have used any of our builds. Put on one zero, their energies agreed within 0.13 meV per atom in nine of ten, but about one magnetic run in fifty ended in another state."}, "notes": ["A learned potential took the relaxation's first steps, and DFT finished it. No distortion of lower symmetry was looked for, except any that an order of spins or orbitals brings, so the crystal may be unstable against one.", "The values with spin–orbit coupling rest on a further run, with no atom moved. All the others leave it out.", "The hull is built from a list of measured and predicted phases of these elements, in the same method. Most of those were relaxed by a learned potential and then loosely by DFT, which in a few left the potential's cell as it was.", "In our tests the cohesive energies of 22 transition metals missed by 0.4 eV per atom on average, and a compound carries its elements' errors in proportion.", "The states at the Fermi level are averaged over about 0.1 eV.", "A label such as Ta1 counts that element's sites, in the structure's order.", "The formation energy is relative to bcc Ta, ferromagnetic fcc Ni and diamond Ge.", "Our list of phases has no other structure of this formula, so none was compared."], "values": {"formation_energy_eV_per_atom": -0.346, "energy_above_hull_meV_per_atom": 64, "cohesive_energy_eV_per_atom": 6.46, "band_gap_eV": 0.0, "states_at_fermi_level_per_eV_per_atom": 0.69, "unenhanced_sommerfeld_coefficient_mJ_per_K2_per_mol_of_atoms": 1.63, "density_g_per_cm3": 13.41, "volume_Å3_per_atom": 15.27, "magnetic_order": "none", "formation_energy_with_spin_orbit_eV_per_atom": -0.348, "band_gap_with_spin_orbit_eV": 0.0, "states_at_fermi_level_with_spin_orbit_per_eV_per_atom": 0.7, "dimensions_of_bonding": 3, "is_polar": false, "nearest_neighbours_Å": {"Ni–Ge": 2.32, "Ta–Ni": 2.57}, "neighbours": {"Ta1": "4 Ni (1 at 2.57, 2 at 2.59 and 1 at 2.86 Å), 3 Ge (2 at 2.67 and 1 at 2.80 Å) and 10 Ta at 3.06 to 3.61 Å", "Ta2": "3 Ni (2 at 2.60 and 1 at 2.86 Å), 4 Ge (1 at 2.64, 2 at 2.66 and 1 at 2.77 Å) and 10 Ta at 3.13 to 3.61 Å", "Ni": "2 Ge at 2.32 Å (102° apart) and 7 Ta at 2.57 to 2.86 Å", "Ge": "2 Ni at 2.32 Å (102° apart) and 7 Ta at 2.64 to 2.80 Å"}, "shortest_distances_of_other_pairs_Å": {"Ni–Ni": 3.61, "Ge–Ge": 3.61}, "lowest_mixture_of_other_formulas": [{"formula": "Ta4NiGe", "space_group": "I422", "share_of_atoms": 0.5, "formation_energy_eV_per_atom": -0.369, "structure_is_by_analogy": true}, {"formula": "TaNiGe", "space_group": "Pnma", "share_of_atoms": 0.5, "formation_energy_eV_per_atom": -0.451, "structure_is_from": "the Materials Project"}], "energy_above_that_mixture_meV_per_atom": 64}, "structure": {"cell": {"a": 5.118, "b": 3.608, "c": 7.044, "beta": 110.03}, "sites": [["Ta", "2e", 0.1886, 0.25, 0.4281], ["Ta", "2e", 0.1971, 0.25, 0.9185], ["Ni", "2e", 0.6548, 0.25, 0.2913], ["Ge", "2e", 0.6474, 0.25, 0.7861]], "relaxed_in": "r²SCAN", "before_relaxation": {"source": "a calculated one from the Alexandria database", "space_group": "P2_1/m", "cell": {"a": 5.159, "b": 3.645, "c": 7.079, "beta": 110.02}, "sites": [["Ta", "2e", 0.1868, 0.25, 0.4269], ["Ta", "2e", 0.1974, 0.25, 0.9184], ["Ni", "2e", 0.6557, 0.25, 0.2925], ["Ge", "2e", 0.6485, 0.25, 0.7864]]}}, "notes_on_the_results": {"notes": ["No lower state came from starting with parallel or opposed spins."]}, "run_times": {"relaxation_and_ground_state": ["The learned potential PET-OMat, first guess at the structure, which DFT may not use (8 atoms): 10 s on 4 vCPUs (Intel Xeon).", "r²SCAN single point, 8 runs (8 atoms): from 7 s (270 k-points, light settings) to 22 s (270 k-points, spin-polarised, light settings) on 4 vCPUs (AMD EPYC), summing to 1.8 min.", "r²SCAN single point, 5 runs: from 10 s (8 atoms, 700 k-points) to 14 s (16 atoms, 140 k-points, spin-polarised, light settings) on 16 vCPUs (AMD EPYC), summing to 60 s.", "r²SCAN relaxation (8 atoms, 324 k-points, 6 steps): 13 s on 16 vCPUs (AMD EPYC).", "r²SCAN single point with band energies (8 atoms, 336 k-points, bands at 481 k-points): 9 s on 16 vCPUs (AMD EPYC).", "r²SCAN single point with density of states (8 atoms, 144 k-points, 1,152-point k-mesh for the density of states): 7 s on 16 vCPUs (AMD EPYC).", "r²SCAN+SOC single point with density of states (8 atoms, 144 k-points, 1,152-point k-mesh for the density of states): 26 s on 16 vCPUs (AMD EPYC).", "Together these used 38 vCPU-minutes."]}}